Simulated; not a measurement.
{"material": "amorphous SiO₂/largely crystalline HfO₂ with an oxide layer of 50% Li and 50% Sc", "family": "dipole layers between amorphous silica and largely crystalline hafnia", "design": {"dopant": "Sc", "codopant": "Li", "share": 50}, "added_cations_1e14_per_cm2": {"Li": 3.63, "Sc": 3.63}, "method": "Learned potentials made this structure. NEP89 quenched the two films, and PET-MAD relaxed them, and then, with every mass set to 25 u, melted the middle of the stack at 5000 K, held it at 3200 K for 4.5 ps, cooled it to 1400 K in 9 ps and then to 100 K, and relaxed it. r²SCAN at 500 eV (PAW, Γ point, dipole correction) then relaxed it for up to 12 steps, towards 0.12 eV/Å. Atoms tagged 0 stayed where the potentials put them, and those tagged 2 moved as one body. The undoped stacks' and crystalline oxides' values were calculated beforehand in the DFT code, with the same PAW files. A threshold shift is the vacuum step of a blank, which is the same stack with a layer of HfO₂, less this stack's.", "check_against_measurements": "This method missed its check: for six elements, differences between mean shifts were 0.32 V off, where 0.25 was allowed and predicting no change gives 0.44. That supports a large change's direction, and not its size. The other quantities are unchecked. No measured shift was compared for Li. Measured with Sc alone, in other stacks: −0.05 V for a whole film of its oxide, with fixed charge taken out (Adachi et al., ECS Transactions 11(4), 157, 2007).", "limits": "There is no silicon channel, gate metal or fixed charge, and the layer was put at the interface by hand. The potentials have no explicit long-range electrostatics. PET-MAD's energies favour large dipoles more than r²SCAN's do, so it probably exaggerates differences between layers. The slab's free faces can set its gap. The melt's height is fixed by an assumed volume for each oxide, which the added thickness mostly repeats.", "note": "This is one small glass. Its step scatters from glass to glass by 0.6 to 1.2 V, depending on the layer, so only the mean of many is a prediction. A state's shares are as the DFT code divides it among the atoms, and another division would give other shares.", "zero_of_the_shifts": "The blank only adds HfO₂ to HfO₂, which should shift nothing, yet its vacuum step lies 0.26 ± 0.05 V from that of the stack with no layer, for an unknown cause. So the zero of these shifts is unsure by about that much, and those from the blank were mostly more negative than the measured ones.", "threshold_shift_of_all_cells_V": {"mean": -0.654, "standard_error": 0.082, "cells": 128, "mean_from_the_stack_with_no_layer": -0.389}, "r2SCAN": {"vacuum_step_hafnia_less_silica_eV": 0.13, "slab_gap_eV": 3.492, "highest_filled_state_shares": {"O": 0.96, "Si": 0.0, "Hf": 0.04, "Li": 0.0, "Sc": 0.0}, "lowest_empty_state_shares": {"O": 0.17, "Si": 0.01, "Hf": 0.02, "Li": 0.0, "Sc": 0.79}, "threshold_shift_V": -1.425, "largest_force_left_eV_per_angstrom": 0.107, "dopants": {"Li": {"effective_coordination_number": 2.96, "oxygen_bond_angstrom": 1.911, "share_of_its_oxygens_on_Si": 0.5, "share_of_its_oxygens_on_Hf": 0.57}, "Sc": {"effective_coordination_number": 5.04, "oxygen_bond_angstrom": 2.094, "share_of_its_oxygens_on_Si": 0.45, "share_of_its_oxygens_on_Hf": 0.65}}, "Si_O_Si_bridges": 41, "oxygens_on_one_Si": 14, "O_O_bonds": 0}, "structure_from_the_learned_potentials": {"cell_angstrom": [10.5, 10.5, 28.0], "elements": "O O Si O O O O Si O O O Si O O O Si O Si Si O O O O O O O Si O Si Si O O O Si O O Si O Si O Si O O O O Si O O Si O Si O O O O Si O O Si O O Si Si O O Si Si O Si Si O O O O Hf O O O O O O O O O Hf Hf O Hf Hf O O Hf O Hf O O O Hf O Hf Hf O O O O O O Hf Hf O O O Hf Hf O O Hf O Hf O O Hf O O O Hf O O O O Hf Hf O Hf O O O Hf O O O O Hf Hf O O O O Li Sc Sc O Sc Li Sc Li O O Li O", "tags": "1000100110000110010010110010011010101111100110011111001110000100111100112212111222122212111221121121212122212211121212112222122111122211211121211111111111111111", "positions_angstrom": [[6.378, 9.094, 9.827], [10.329, 9.98, 5.423], [3.38, 1.358, 6.126], [6.757, 5.049, 8.32], [2.012, 8.204, 11.802], [6.169, 8.656, 5.622], [4.841, 9.188, 7.805], [5.623, 9.167, 14.866], [5.269, 6.832, 18.334], [3.032, 5.545, 5.198], [8.821, 7.913, 5.499], [7.364, 7.682, 6.166], [7.902, 3.769, 6.351], [8.486, 7.349, 10.153], [3.164, 2.146, 10.366], [0.332, 0.782, 6.241], [10.494, 8.426, 7.531], [4.177, 2.098, 9.125], [10.331, 9.633, 8.62], [9.469, 2.91, 8.347], [9.332, 4.146, 10.735], [4.723, 3.605, 8.947], [7.425, 0.267, 11.99], [5.306, 0.891, 9.429], [10.488, 4.592, 6.643], [1.016, 7.548, 5.232], [10.303, 3.455, 9.65], [3.54, 8.05, 5.86], [9.413, 3.357, 6.786], [7.929, 9.6, 12.928], [3.546, 5.908, 13.628], [0.295, 0.471, 7.845], [8.022, 3.306, 12.943], [10.304, 8.426, 5.901], [3.212, 3.478, 14.761], [1.853, 0.997, 5.805], [2.154, 9.405, 10.799], [7.425, 8.105, 12.362], [1.678, 3.044, 14.263], [6.785, 3.563, 10.551], [1.864, 1.864, 11.296], [9.912, 2.078, 5.919], [6.963, 6.157, 5.862], [5.233, 5.707, 10.628], [0.858, 4.583, 9.12], [3.625, 4.202, 5.964], [1.872, 6.428, 7.363], [1.894, 0.287, 11.638], [7.749, 8.436, 9.215], [3.636, 9.447, 10.1], [5.837, 4.587, 9.633], [0.911, 9.348, 9.752], [3.558, 1.579, 7.733], [3.666, 2.724, 5.274], [0.499, 4.113, 14.408], [4.981, 9.767, 9.29], [1.886, 2.671, 12.674], [4.324, 0.111, 5.659], [2.386, 6.914, 5.879], [5.187, 4.408, 6.331], [7.48, 7.823, 7.766], [8.437, 6.998, 11.75], [4.714, 9.126, 6.204], [2.556, 3.998, 7.187], [9.801, 6.84, 12.552], [7.949, 4.097, 11.56], [4.174, 4.77, 14.626], [0.561, 2.239, 10.392], [6.7, 4.818, 6.708], [1.29, 4.928, 7.599], [7.531, 5.645, 11.931], [8.775, 9.731, 9.129], [6.436, 5.721, 22.738], [1.186, 8.475, 20.977], [2.751, 0.093, 15.896], [1.178, 5.747, 20.786], [8.698, 3.179, 16.291], [8.97, 0.311, 16.604], [9.74, 4.664, 19.114], [4.69, 8.477, 20.966], [4.689, 0.502, 20.781], [6.437, 0.471, 22.733], [4.741, 0.016, 15.05], [2.934, 5.722, 22.732], [9.939, 9.595, 21.275], [8.185, 1.758, 22.37], [3.095, 4.559, 18.932], [8.185, 7.007, 22.368], [10.371, 1.76, 16.824], [6.245, 9.77, 19.077], [9.389, 7.697, 15.512], [4.686, 1.76, 22.364], [4.685, 3.225, 20.975], [4.779, 8.687, 18.264], [4.039, 1.021, 17.301], [9.936, 8.159, 22.802], [0.893, 3.475, 17.289], [8.129, 3.463, 18.231], [6.434, 8.162, 22.79], [4.859, 4.972, 18.045], [4.686, 7.012, 22.359], [7.932, 5.695, 14.84], [6.434, 2.912, 22.799], [8.115, 8.2, 17.975], [1.182, 3.222, 20.975], [9.933, 5.718, 22.738], [8.192, 8.472, 20.977], [1.13, 8.922, 18.468], [9.932, 4.342, 21.268], [9.933, 2.91, 22.795], [5.839, 3.654, 16.541], [6.856, 1.662, 18.042], [8.834, 6.708, 19.026], [2.933, 4.343, 21.268], [9.979, 9.625, 19.206], [2.94, 8.161, 22.789], [2.851, 7.251, 15.302], [9.94, 0.469, 22.747], [7.332, 3.762, 14.854], [2.977, 9.178, 19.19], [2.934, 2.911, 22.795], [2.939, 9.594, 21.264], [8.192, 0.496, 20.79], [4.687, 5.747, 20.782], [0.228, 7.076, 18.573], [1.184, 1.758, 22.367], [2.941, 0.47, 22.732], [4.961, 7.968, 14.005], [5.979, 8.573, 16.365], [6.395, 4.206, 19.128], [5.715, 1.621, 16.424], [6.436, 4.343, 21.269], [8.183, 3.218, 20.975], [1.183, 7.009, 22.366], [5.599, 4.589, 13.84], [1.924, 6.329, 16.834], [8.184, 5.746, 20.786], [1.244, 5.11, 18.258], [9.409, 1.943, 18.579], [3.32, 8.733, 16.747], [1.182, 0.5, 20.786], [1.164, 0.02, 17.198], [6.443, 9.594, 21.264], [7.684, 7.233, 16.25], [7.15, 9.547, 14.392], [9.499, 9.601, 13.286], [1.198, 6.872, 14.316], [6.57, 1.922, 14.679], [6.899, 1.703, 12.913], [10.022, 5.902, 14.437], [5.288, 6.327, 12.594], [7.991, 5.662, 17.542], [0.726, 8.48, 13.257], [7.257, 0.565, 10.239], [8.243, 0.059, 18.456], [9.168, 9.602, 15.256], [2.13, 9.193, 14.591], [4.304, 5.622, 16.023], [5.19, 1.144, 19.15], [1.43, 1.656, 15.144]]}, "structure_after_r2SCAN": {"cell_angstrom": [10.5, 10.5, 28.0], "elements": "O O Si O O O O Si O O O Si O O O Si O Si Si O O O O O O O Si O Si Si O O O Si O O Si O Si O Si O O O O Si O O Si O Si O O O O Si O O Si O O Si Si O O Si Si O Si Si O O O O Hf O O O O O O O O O Hf Hf O Hf Hf O O Hf O Hf O O O Hf O Hf Hf O O O O O O Hf Hf O O O Hf Hf O O Hf O Hf O O Hf O O O Hf O O O O Hf Hf O Hf O O O Hf O O O O Hf Hf O O O O Li Sc Sc O Sc Li Sc Li O O Li O", "tags": "1000100110000110010010110010011010101111100110011111001110000100111100112212111222122212111221121121212122212211121212112222122111122211211121211111111111111111", "positions_angstrom": [[6.382, 9.068, 9.825], [10.329, 9.98, 5.423], [3.38, 1.358, 6.126], [6.757, 5.049, 8.32], [2.066, 8.155, 11.751], [6.169, 8.656, 5.622], [4.841, 9.188, 7.805], [5.722, 9.103, 14.766], [5.394, 6.772, 18.224], [3.032, 5.545, 5.198], [8.821, 7.913, 5.499], [7.364, 7.682, 6.166], [7.902, 3.769, 6.351], [8.521, 7.301, 10.091], [3.186, 2.104, 10.345], [0.332, 0.782, 6.241], [10.494, 8.426, 7.531], [4.2, 2.089, 9.116], [10.331, 9.633, 8.62], [9.469, 2.91, 8.347], [9.346, 4.141, 10.712], [4.723, 3.605, 8.947], [7.496, 0.253, 11.917], [5.342, 0.887, 9.399], [10.488, 4.592, 6.643], [1.016, 7.548, 5.232], [10.321, 3.446, 9.642], [3.54, 8.05, 5.86], [9.413, 3.357, 6.786], [8.011, 9.582, 12.843], [3.633, 5.81, 13.577], [0.295, 0.471, 7.845], [8.077, 3.268, 12.9], [10.304, 8.426, 5.901], [3.3, 3.402, 14.718], [1.853, 0.997, 5.805], [2.164, 9.38, 10.778], [7.506, 8.098, 12.272], [1.769, 2.97, 14.224], [6.794, 3.55, 10.534], [1.886, 1.83, 11.269], [9.912, 2.078, 5.919], [6.963, 6.157, 5.862], [5.249, 5.714, 10.588], [0.866, 4.578, 9.114], [3.625, 4.202, 5.964], [1.872, 6.428, 7.363], [1.896, 0.257, 11.613], [7.756, 8.421, 9.217], [3.64, 9.467, 10.074], [5.848, 4.578, 9.625], [0.909, 9.332, 9.744], [3.558, 1.579, 7.733], [3.666, 2.724, 5.274], [0.571, 4.014, 14.375], [4.997, 9.761, 9.289], [1.961, 2.648, 12.629], [4.324, 0.111, 5.659], [2.386, 6.914, 5.879], [5.187, 4.408, 6.331], [7.48, 7.823, 7.766], [8.49, 6.958, 11.693], [4.714, 9.126, 6.204], [2.556, 3.998, 7.187], [9.859, 6.771, 12.472], [7.967, 4.077, 11.538], [4.274, 4.683, 14.582], [0.584, 2.227, 10.37], [6.7, 4.818, 6.708], [1.29, 4.928, 7.599], [7.552, 5.626, 11.897], [8.775, 9.724, 9.124], [6.578, 5.574, 22.622], [1.328, 8.328, 20.862], [2.858, -0.018, 15.804], [1.32, 5.6, 20.67], [8.821, 3.1, 16.24], [9.101, 0.229, 16.504], [9.87, 4.562, 19.012], [4.832, 8.33, 20.85], [4.831, 0.355, 20.665], [6.579, 0.324, 22.618], [4.824, -0.056, 14.908], [3.076, 5.576, 22.616], [10.081, 9.448, 21.159], [8.326, 1.611, 22.254], [3.226, 4.465, 18.831], [8.327, 6.86, 22.252], [10.502, 1.666, 16.758], [6.406, 9.653, 18.971], [9.5, 7.635, 15.374], [4.828, 1.613, 22.248], [4.827, 3.079, 20.859], [4.906, 8.63, 18.15], [4.202, 0.798, 17.243], [10.078, 8.013, 22.686], [1.024, 3.397, 17.198], [8.287, 3.367, 18.177], [6.576, 8.015, 22.674], [4.991, 4.904, 17.987], [4.828, 6.865, 22.243], [8.036, 5.614, 14.771], [6.576, 2.765, 22.683], [8.253, 8.113, 17.863], [1.324, 3.076, 20.859], [10.075, 5.571, 22.622], [8.334, 8.325, 20.861], [1.262, 8.803, 18.362], [10.073, 4.195, 21.152], [10.075, 2.763, 22.679], [5.907, 3.553, 16.449], [6.989, 1.568, 17.953], [8.944, 6.619, 18.934], [3.075, 4.196, 21.152], [10.115, 9.499, 19.094], [3.081, 8.014, 22.673], [2.924, 7.15, 15.229], [10.081, 0.322, 22.631], [7.421, 3.683, 14.836], [3.106, 9.044, 19.079], [3.076, 2.764, 22.679], [3.081, 9.447, 21.148], [8.334, 0.349, 20.674], [4.829, 5.6, 20.666], [0.331, 6.965, 18.484], [1.326, 1.611, 22.251], [3.082, 0.323, 22.616], [5.078, 7.887, 13.916], [6.092, 8.521, 16.266], [6.531, 4.104, 19.022], [5.834, 1.524, 16.36], [6.578, 4.196, 21.153], [8.324, 3.072, 20.859], [1.325, 6.862, 22.25], [5.691, 4.504, 13.789], [2.008, 6.264, 16.766], [8.325, 5.599, 20.67], [1.364, 5.014, 18.188], [9.56, 1.828, 18.505], [3.429, 8.631, 16.634], [1.324, 0.353, 20.67], [1.298, -0.07, 17.128], [6.585, 9.448, 21.148], [7.808, 7.177, 16.161], [7.248, 9.494, 14.306], [9.583, 9.571, 13.181], [1.291, 6.76, 14.211], [6.752, 1.807, 14.648], [6.991, 1.666, 12.875], [10.113, 5.809, 14.356], [5.35, 6.264, 12.563], [8.103, 5.583, 17.449], [0.771, 8.392, 13.217], [7.286, 0.592, 10.186], [8.379, -0.056, 18.366], [9.266, 9.543, 15.151], [2.183, 9.1, 14.52], [4.397, 5.549, 15.964], [5.34, 1.037, 19.061], [1.547, 1.561, 15.065]]}, "run_times": ["melt and quench of 2 cells with the learned potential PET-MAD, 64 runs (160 atoms): 2,253 to 5,041 s each on 4 vCPUs (AMD EPYC, Intel Xeon).", "r²SCAN relaxation, 128 runs (160 atoms): 98 to 742 s each on 16 vCPUs (AMD EPYC, Intel Xeon).", "HSE06 single point, 4 runs (160 atoms): 437 to 565 s each on 16 vCPUs (AMD EPYC)."]}